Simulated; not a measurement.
{"step": "CH3NH* → CH3N* + H*", "face": "NbSi₂(10-12)", "about": "Part of a network of reactions for the thermal atomic layer deposition of NbSi2 on itself. The slab was cut from the crystal at rev-vdW-DF2's lattice (a = 4.810, c = 6.607 Å), and is 7.6 Å thick, with its lowest 52% of atoms held and Si outermost. In rev-vdW-DF2 it had the lowest surface energy, by only 1 to 3%, of 24 endings of 6 low-index faces that aren't polar, each in its smallest cell, at chemical potentials midway between those of the film's equilibria with its two neighbouring solids. In rev-vdW-DF2's tests of this slab with Cl, CO and an adatom, a finer k-mesh than the energies' moved an energy of adsorption by up to 0.006 eV (0.5%), a wider cell (where the site was the same) by 0.01 eV (1.0%), and more held layers by 0.03 eV (2.5%), where the percentages are of those energies' mean size.", "method": "Plane-wave PAW DFT in our DFT code. rev-vdW-DF2 made the structures and vibrations, from starts that learned potentials proposed, and r²SCAN+rVV10, optB88-vdW and RPBE are single points on those structures. optB88-vdW is close kin to rev-vdW-DF2, so their agreement shows little, and RPBE has no dispersion, so it binds large fragments too weakly. A star marks what is adsorbed. Each fragment is alone in its cell on a clean face, where a film that grows is crowded and rough. Energies are electronic, with no zero-point energy unless they say so. The slab is Nb27Si60, with its lowest 45 atoms held, in a cell of 1.53 nm² by 25 Å, with a dipole correction. Its k-mesh is 2×2 shifted for structures and 3×3 shifted for energies, which are extrapolated from a Gaussian smearing of 0.2 eV. Each energy had a search for lower electronic states. rev-vdW-DF2's also tested for a magnet, and the other methods have spin only where it found one. Wavenumbers are with the slab held still, so by the reduced mass the stretch of a bond to one of its atoms is too low, by up to about half where that atom is much the lighter. Reactants and products are each at their lowest found, and apart, from runs that aren't among those timed here. Atoms count as bonded within 1.22 times the sum of their covalent radii plus 0.1 Å, and hollows of different stacking aren't told apart.", "search": "The learned potential PET-MAD began 18 scans and 40 guesses with the bonds half made, and refined the lowest, which it also tried at 24 other places. Another learned potential climbed from 32 copies of the lowest tops. DFT tried 3 of the lowest paths, and a lower one may exist. Moves between sites and conformers are taken to be faster than the step. One calculator jumped between all these structures, which is the likely cause of any warning on its trajectory's energy.", "known_errors": ["Against 15 barriers of small molecules on Ru, Rh, Ir and NiAl, derived from measurements (three are those of functionals that match molecular beams, one of them RPBE), the mean absolute error was 0.41 eV (46% of the mean size) in rev-vdW-DF2, 0.50 (55%) in r²SCAN+rVV10, 0.35 (39%) in optB88-vdW and 0.16 (18%) in RPBE. On average rev-vdW-DF2 put the 7 from the gas 0.56 eV (77%) too low, the 5 splittings on the surface 0.29 eV (31%) too low and the 3 recombinations 0.28 eV (22%) too high. In rev-vdW-DF2, 29 differences between them of over 0.2 eV (0.87 on average) were 58% off, and 86% had the right sign. So rev-vdW-DF2 missed our pass mark (0.2 eV and 25%, with differences under 50% off and 85% right in sign). RPBE met it. Trends between faces are barely tested. No measured case had a halogen, a precursor or a large ligand, or was on Mo or a silicide.", "A random 162 steps were searched again on PET-MAD alone, about three times as hard and from another seed. In rev-vdW-DF2 its top was over 0.1 eV lower (about 14% of a typical barrier) in 24, and that much higher in 11. Only 10 of the lower ones were converged saddles that lead to the products, and those were at most 0.5 eV lower.", "As a test of the program alone, VASP made r²SCAN+rVV10 single points on the same structures for 1099 steps of smaller fragments without spin. Its barriers differed from our DFT code's by a mean 0.004 eV (0.6% of their mean size), and by at most 0.03."], "outcome": "The top is a saddle that was converged on DFT's forces, with a negative curvature along its mode. DFT relaxations from its two sides gave the structures before and after it. Those could stop at 0.05 eV/Å, so either may be a shelf and no true minimum.", "top_above_the_reactants_eV": {"rev-vdW-DF2": 1.19, "r²SCAN+rVV10": 1.38, "optB88-vdW": 1.22, "RPBE": 1.32, "range": "0.19 eV, 15% of their mean size (0.19 eV without RPBE)"}, "reaction_energy_eV": {"rev-vdW-DF2": -0.18, "r²SCAN+rVV10": -0.18, "optB88-vdW": -0.21, "RPBE": 0.01, "range": "0.22 eV, 152% of their mean size (0.03 eV without RPBE)", "signs": "too near zero to tell"}, "rates": {"about": "By transition-state theory, at kT/h over the highest in free energy of the top and the two sides, with no tunnelling, diffusion or count of equivalent paths. Where two fragments meet, a constant is per site, and is to be multiplied by both coverages. The adsorbate's atoms vibrate harmonically on a rigid slab, with imaginary modes and those under 50 cm⁻¹ raised to that, which understates the entropy of what is loosely bound.", "°C": [200, 300, 400], "forward": {"rev-vdW-DF2_zero_point_change_to_the_top_eV": -0.24, "rev-vdW-DF2_prefactor_over_the_top_at_300_°C_per_s": "1.7e+13", "log10_rate_constant_per_s": {"rev-vdW-DF2": [3.0, 4.9, 6.2], "r²SCAN+rVV10": [1.0, 3.2, 4.8], "optB88-vdW": [2.6, 4.5, 5.9], "RPBE": [1.6, 3.7, 5.2], "range": [2.0, 1.7, 1.4], "range_without_RPBE": [2.0, 1.7, 1.4]}}, "backward": {"rev-vdW-DF2_zero_point_change_to_the_top_eV": -0.09, "rev-vdW-DF2_prefactor_over_the_top_at_300_°C_per_s": "2.9e+13", "log10_rate_constant_per_s": {"rev-vdW-DF2": [-0.3, 2.2, 3.9], "r²SCAN+rVV10": [-2.2, 0.6, 2.5], "optB88-vdW": [-0.9, 1.7, 3.5], "RPBE": [0.5, 2.8, 4.5], "range": [2.7, 2.2, 2.0], "range_without_RPBE": [1.9, 1.6, 1.4]}}}, "in_rev-vdW-DF2": {"apart": {"CH3NH*": "N to 1 Nb and 1 Si", "CH3N*": "N to 1 Nb and 2 Si", "H*": "H to 1 Nb and 1 Si"}, "along_the_path": {"before": {"eV_against_the_top_on_the_structures_mesh": -1.03, "parting_N5–H6_Å": 1.03, "bonded": "N to 1 Nb and 1 Si"}, "top": {"eV_against_the_top_on_the_structures_mesh": 0.0, "parting_N5–H6_Å": 1.5, "bonded": "N to 1 Nb and 1 Si; H to 2 Nb"}, "after": {"eV_against_the_top_on_the_structures_mesh": -0.68, "parting_N5–H6_Å": 2.55, "bonded": "N to 1 Nb and 2 Si; H to 2 Nb"}}, "at_the_top": {"bonds_to_the_slab_Å": {"N5–Si(s)": [1.75], "N5–Nb(s)": [2.16], "H6–Nb(s)": [2.08, 2.23]}, "own_bonds_Å": {"C1–H2": 1.1, "C1–H3": 1.1, "C1–H4": 1.1, "C1–N5": 1.45}, "bader_charge_e": -1.17, "bader_charges_e": {"C1": 0.35, "H2": 0.02, "H3": 0.02, "H4": 0.01, "N5": -1.51, "H6": -0.06}, "work_function_eV": {"clean": 4.98, "with_it": 4.72}, "d_band_centre_of_the_bonded_atoms_when_clean_eV": 0.6, "largest_move_of_a_slab_atom_Å": 0.18, "wavenumbers_cm-1": "1238i 101 109 154 302 378 519 690 982 1080 1106 1111 1394 1419 1437 2891 2950 2979", "structure_Å": "C1 0.00 0.00 1.98; H2 -1.04 -0.36 2.08; H3 0.66 -0.75 2.45; H4 0.10 0.95 2.52; N5 0.32 0.16 0.57; H6 -0.97 0.22 -0.20; Nb(s) 0.25 -1.21 -1.10; Si(s) 1.20 1.36 -0.34; Nb(s) -2.72 -0.04 -1.55"}}, "run_times": ["a search for a fragment's poses with the learned potential PET-MAD (93 atoms): 142 s on 16 vCPUs (AMD EPYC).", "a search for a step's saddles with the learned potential PET-MAD (93 atoms): 378 s on 16 vCPUs (AMD EPYC).", "rev-vdW-DF2 search for a saddle and its ends in our DFT code, with the learned potential PET-MAD choosing the steps (93 atoms): 1,669 s on 16 vCPUs (Intel Xeon).", "rev-vdW-DF2 relaxation of a slab in our DFT code (87 atoms): 33 s on 16 vCPUs (AMD EPYC).", "rev-vdW-DF2 single point on a slab in our DFT code, with a search for lower electronic states, 3 runs (87 to 93 atoms): 16 to 276 s each on 16 vCPUs (AMD EPYC).", "r²SCAN+rVV10 single point on a slab in our DFT code, with a search for lower electronic states, 2 runs (87 to 93 atoms): 89 to 354 s each on 16 vCPUs (AMD EPYC, Intel Xeon).", "optB88-vdW single point on a slab in our DFT code, with a search for lower electronic states, 2 runs (87 to 93 atoms): 48 to 53 s each on 16 vCPUs (AMD EPYC).", "RPBE single point on a slab in our DFT code, with a search for lower electronic states, 2 runs (87 to 93 atoms): 24 to 114 s each on 16 vCPUs (AMD EPYC, Intel Xeon).", "searches for saddles and their ends with a learned potential, and not DFT (93 atoms): 24 s on one shared H100.", "rev-vdW-DF2 force constants of an adsorbate by finite differences in our DFT code (93 atoms): 2,331 s on 16 vCPUs (Intel Xeon)."]}